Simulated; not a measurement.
{"formula": "Zr6CrSi2", "space_group": "P-62m", "property": "relaxed structure and formation energy", "method": {"name": "r²SCAN", "program": "dft", "known_error": "On magnetic metals in our tests, it missed measured formation enthalpies by 0.08 eV per atom and volumes by 2% on average. Its competing phases and elements may have used any of our builds. Put on one zero, their energies agreed within 0.13 meV per atom in nine of ten, but about one magnetic run in fifty ended in another state."}, "notes": ["The hull is built from a list of measured and predicted phases of these elements, in the same method. Most of those were relaxed by a learned potential and then loosely by DFT, which in a few left the potential's cell as it was.", "In our tests the cohesive energies of 22 transition metals missed by 0.4 eV per atom on average, and a compound carries its elements' errors in proportion.", "The states at the Fermi level are averaged over about 0.1 eV.", "A label such as Zr1 counts that element's sites, in the structure's order.", "The formation energy is relative to ω-Zr (lower in r²SCAN than its usual form), antiferromagnetic bcc Cr and diamond Si.", "Our list of phases has no other structure of this formula, so none was compared.", "r²SCAN puts the magnetic metals Cr, Fe and Co too low in energy beside many of their compounds, so one that has been made can seem unstable, most of all where that element is among its competing phases. In our tests, the formation energies of CoSb, Co₂P, Zr₂Co, HfCo₂, FeGe, FeSi and Cr₃Si lay about 0.1 to 0.2 eV per atom above measured ones, but those of Pt's alloys with Cr or Fe (CrPt₃, FePt, FePt₃ and Fe₃Pt) lay about as far below.", "r²SCAN can give a metal moments that are too large, or that the real one lacks, and can choose the wrong order."], "caution": "Some of these results are doubtful; see the notes after them.", "values": {"formation_energy_eV_per_atom": -0.415, "energy_above_hull_meV_per_atom": 136, "cohesive_energy_eV_per_atom": 5.63, "band_gap_eV": 0.0, "states_at_fermi_level_per_eV_per_atom": 0.79, "unenhanced_sommerfeld_coefficient_mJ_per_K2_per_mol_of_atoms": 1.87, "density_g_per_cm3": 6.07, "volume_Å3_per_atom": 19.93, "magnetic_order": "antiferromagnetic", "kind_of_order_is_decided_in_this_method": true, "net_moment_μB_per_formula_unit": 0.0, "dimensions_of_bonding": 3, "is_polar": false, "nearest_neighbours_Å": {"Zr–Cr": 2.67, "Zr–Si": 2.82}, "neighbours": {"Zr1": "4 Si at 2.92 Å, 1 Cr at 3.06 Å and 8 Zr (2 at 3.11, 4 at 3.26 and 2 at 3.71 Å)", "Zr2": "2 Cr at 2.67 Å, 2 Si at 2.82 Å and 10 Zr at 3.11 to 3.71 Å", "Cr": "9 Zr (6 at 2.67 and 3 at 3.06 Å)", "Si": "9 Zr (3 at 2.82 and 6 at 2.92 Å)"}, "shortest_distances_of_other_pairs_Å": {"Cr–Cr": 3.71, "Si–Si": 3.71}, "lowest_mixture_of_other_formulas": [{"formula": "Zr2Si", "space_group": "I4/mcm", "share_of_atoms": 0.667, "formation_energy_eV_per_atom": -0.827, "structure_is_from": "the Materials Project"}, {"formula": "Zr", "share_of_atoms": 0.222}, {"formula": "Cr", "share_of_atoms": 0.111}], "energy_above_that_mixture_meV_per_atom": 136}, "structure": {"cell": {"a": 7.476, "c": 3.706}, "sites": [["Zr", "3f", 0.41, 0, 0], ["Zr", "3g", 0.7437, 0, 0.5], ["Cr", "1a", 0, 0, 0], ["Si", "2d", "1/3", "2/3", 0.5]], "relaxed_in": "r²SCAN", "before_relaxation": {"source": "a guess, made by putting other elements into a known structure and scaling its cell", "space_group": "P-62m", "cell": {"a": 7.746, "c": 3.394}, "sites": [["Zr", "3f", 0.397, 0, 0], ["Zr", "3g", 0.7604, 0, 0.5], ["Cr", "1a", 0, 0, 0], ["Si", "2d", "1/3", "2/3", 0.5]]}}, "notes_on_the_results": {"notes": ["DFT reaches this structure both by itself and after a learned potential has taken the relaxation's first steps. No distortion of lower symmetry was looked for, except any that an order of spins or orbitals brings, so the crystal may be unstable against one.", "Against the structure on which the magnetic orders were first compared, the lowest one's relaxation strains the crystal by up to 1.0%."]}, "run_times": {"relaxation_and_ground_state": ["The learned potential PET-OMat, first guess at the structure, which DFT may not use (9 atoms): 8 s on 4 vCPUs (AMD EPYC).", "r²SCAN single point, 21 runs (9 atoms): from 10 s (297 k-points, light settings) to 65 s (432 k-points, spin-polarised, light settings) on 4 vCPUs (AMD EPYC), summing to 9.3 min.", "r²SCAN single point, 26 runs: from 12 s (18 atoms, 216 k-points, light settings) to 3.3 min (36 atoms, 240 k-points, spin-polarised) on 16 vCPUs (AMD EPYC), summing to 24 min.", "r²SCAN relaxation, 7 runs (spin-polarised): from 17 s (9 atoms, 250 k-points, 6 steps) to 2.9 min (36 atoms, 75 k-points, 6 steps) on 16 vCPUs (AMD EPYC), summing to 8.0 min.", "r²SCAN relaxation, 3 runs (9 atoms): from 12 s (128 k-points, 2 steps) to 23 s (250 k-points, 5 steps) on 4 vCPUs (AMD EPYC), summing to 56 s.", "r²SCAN single point with band energies (18 atoms, 384 k-points, bands at 115 k-points, spin-polarised): 3.6 min on 16 vCPUs (AMD EPYC).", "Together these used 10 vCPU-hours."]}}